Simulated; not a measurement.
{"formula": "Sr2Zn2Ga", "space_group": "C2/m", "property": "relaxed structure and formation energy", "method": {"name": "r²SCAN", "program": "dft", "known_error": "On alloys and other crystals with few anions or none in our tests, it missed measured formation enthalpies by 0.05 eV per atom and volumes by 1.5% on average. Its competing phases and elements may have used any of our builds. Put on one zero, their energies agreed within 0.13 meV per atom in nine of ten, but about one magnetic run in fifty ended in another state."}, "notes": ["A learned potential took the relaxation's first steps, and DFT finished it. No distortion of lower symmetry was looked for, except any that an order of spins or orbitals brings, so the crystal may be unstable against one.", "The hull is built from a list of measured and predicted phases of these elements, in the same method. Most of those were relaxed by a learned potential and then loosely by DFT, which in a few left the potential's cell as it was.", "The states at the Fermi level are averaged over about 0.1 eV.", "A label such as Sr1 counts that element's sites, in the structure's order.", "The formation energy is relative to fcc Sr (ferromagnetic in r²SCAN, unlike the real metal; the moments lower that metal by about 8 meV per Sr atom), hcp Zn and α-Ga.", "Our list of phases has no other structure of this formula, so none was compared."], "caution": "Some of these results are doubtful; see the notes after them.", "structure": {"cell": {"a": 11.241, "b": 4.643, "c": 11.576, "beta": 118.5}, "sites": [["Sr", "4i", 0.0281, 0, 0.3456], ["Sr", "4i", 0.206, 0, 0.1147], ["Zn", "4i", 0.3551, 0, 0.4376], ["Zn", "4i", 0.4919, 0, 0.8854], ["Ga", "4i", 0.2693, 0, 0.6568]], "relaxed_in": "r²SCAN", "before_relaxation": {"source": "a calculated one from the Alexandria database", "space_group": "C2/m", "cell": {"a": 11.404, "b": 4.662, "c": 11.602, "beta": 118.27}, "sites": [["Sr", "4i", 0.0236, 0, 0.3431], ["Sr", "4i", 0.2021, 0, 0.1138], ["Zn", "4i", 0.3552, 0, 0.4387], ["Zn", "4i", 0.4981, 0, 0.8847], ["Ga", "4i", 0.2708, 0, 0.6535]]}}, "values": {"formation_energy_eV_per_atom": -0.327, "energy_above_hull_meV_per_atom": 21, "cohesive_energy_eV_per_atom": 2.2, "band_gap_eV": 0.0, "states_at_fermi_level_per_eV_per_atom": 0.55, "unenhanced_sommerfeld_coefficient_mJ_per_K2_per_mol_of_atoms": 1.3, "density_g_per_cm3": 4.7, "volume_Å3_per_atom": 26.55, "magnetic_order": "ferromagnetic", "kind_of_order_is_decided_in_this_method": false, "net_moment_μB_per_formula_unit": 0.21, "dimensions_of_bonding": 3, "is_polar": false, "nearest_neighbours_Å": {"Zn–Zn": 2.57, "Zn–Ga": 2.64, "Sr–Zn": 3.2}, "neighbours": {"Sr1": "7 Zn at 3.20 to 3.50 Å, 4 Ga (2 at 3.26, 1 at 3.32 and 1 at 3.33 Å) and 4 Sr (1 at 3.91, 1 at 4.03 and 2 at 4.05 Å)", "Sr2": "6 Zn at 3.21 to 3.48 Å, 2 Ga at 3.43 Å and 6 Sr at 3.99 to 4.10 Å", "Zn1": "3 Ga (2 at 2.66 and 1 at 3.11 Å), 1 Zn at 2.86 Å and 6 Sr at 3.20 to 3.50 Å", "Zn2": "1 Zn at 2.57 Å, 1 Ga at 2.64 Å (Zn–Zn–Ga 127°) and 7 Sr at 3.21 to 3.48 Å", "Ga": "4 Zn (1 at 2.64, 2 at 2.66 and 1 at 3.11 Å) and 6 Sr at 3.26 to 3.43 Å"}, "lowest_mixture_of_other_formulas": [{"formula": "SrZn2", "space_group": "Imma", "share_of_atoms": 0.4, "formation_energy_eV_per_atom": -0.246, "structure_is_from": "the Materials Project"}, {"formula": "Sr8Ga7", "space_group": "P2_13", "share_of_atoms": 0.333, "formation_energy_eV_per_atom": -0.481, "structure_is_from": "the Materials Project"}, {"formula": "Sr2Zn3Ga", "space_group": "Cm", "share_of_atoms": 0.267, "formation_energy_eV_per_atom": -0.337, "structure_is_by_analogy": true}], "energy_above_that_mixture_meV_per_atom": 21}, "notes_on_the_results": {"notes": ["The magnetic order is undecided, since no order with opposed spins was tried. DFT often gives a metal weak moments that the real one lacks, so this one's may not be real."]}, "run_times": {"relaxation_and_ground_state": ["The learned potential PET-MAD, first guess at the structure, which DFT may not use (10 atoms): 11 s on 4 vCPUs (AMD EPYC).", "r²SCAN single point, 2 runs (10 atoms): 12 s (128 k-points, light settings) and 23 s (40 k-points, spin-polarised) on 4 vCPUs (AMD EPYC).", "r²SCAN single point, 3 runs (10 atoms, spin-polarised): from 8 s (128 k-points, light settings) to 32 s (450 k-points) on 16 vCPUs (AMD EPYC), summing to 49 s.", "r²SCAN relaxation (10 atoms, 192 k-points, spin-polarised, 7 steps): 38 s on 16 vCPUs (AMD EPYC).", "r²SCAN single point with band energies (10 atoms, 450 k-points, bands at 278 k-points, spin-polarised): 44 s on 16 vCPUs (AMD EPYC).", "Together these used 38 vCPU-minutes."]}}